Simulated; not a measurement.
{"series": "A molecule breaks one of a surface atom's bonds (the etchant: H₂O; the proton's relay: none; the surface: α-cristobalite SiO₂(101) with 4.9 single silanols per nm²; the site: 1; the atom's end groups: F; the atom's bonds to the solid: 3; the kind of bond: one to the solid)", "what_changes": "the atom's replaced neighbours, and where an atom has unlike bonds the one that breaks", "about": "These values are gathered from the members' own records, and the series may have further members that aren't given here. A pair of members is compared in the methods that have both. The methods disagree on it if two put it in opposite orders, each by more than any stated margin, and it's otherwise too close to tell if one is within that margin. Signs are counted likewise. A percentage is null where the mean size is within the margin. Agreement between methods doesn't show that they're right.", "quantities": [{"quantity": "the barrier from the lowest earlier minimum on the surface to the saddle, in eV", "methods_and_checks": ["Plane-wave PAW DFT on slabs in VASP 6.6.1, with no zero-point terms. A learned potential proposed the structures, r²SCAN+rVV10 converged them, and any other method is a single point on those. Where 17 saddles from the same search were set against experiments, mostly for small molecules on silicon and metals, r²SCAN+rVV10's energy from the gas was off by 0.38 eV on average (70% of their mean size), and too low in 16. Against seven measured activation energies of eliminations from silanes, halodisilanes and germanes in the gas, r²SCAN+rVV10 with zero-point terms was off by 0.18 eV on average (8%), and missed our mark on the changes between like reactions (0.28 eV off, or about 100% of their mean size). On those molecules ωB97M-V (7%) and CCSD(T) (5%) met our marks. The highest step of one atom's removal didn't predict the measured activation energies of eight whole etches of Si and SiO₂, and missed our mark. Three of those, all by halogens or their atoms, had a stage for which no path to a stable product was found, and the other five were off by 0.8 eV on average (about 80%). These checks, and any counts of repeated searches, are from calculations in our DFT code, another code. The quickest 26 of 28 steps that were searched afresh in both codes had the same sort of outcome, though in one a search found only a part of the path. Their r²SCAN+rVV10 barriers and other energies differed by a mean 0.018 eV (under 2%), and by at most 0.05 eV but for two reaction energies (0.13 and 0.28 eV), whose searches probably found different products. The other 2 weren't compared. RPBE has no dispersion term, so can put a state that dispersion binds, as it does a large adsorbed molecule, far too high. The methods' agreement is therefore also counted without it. A value “on a cluster” is a hybrid's on the slab, corrected to the named method on a cluster that is cut from it, and so isn't independent of that hybrid's."], "members": [{"member": "1 CH₂, bond to *O (a back bond)", "note": "Its own record lists a doubt.", "r²SCAN+rVV10": 1.71, "CCSD(T) on a cluster": 1.9, "HSE06-D3(BJ)": 1.76, "rev-vdW-DF2": 1.63, "RPBE": 1.87, "ωB97M-V on a cluster": 1.78}, {"member": "1 NH, bond to *O (a back bond)", "note": "Its own record lists a doubt.", "r²SCAN+rVV10": 1.76, "CCSD(T) on a cluster": 1.99, "HSE06-D3(BJ)": 1.85, "rev-vdW-DF2": 1.67, "RPBE": 1.89, "ωB97M-V on a cluster": 1.88}, {"member": "1 S, bond to *S (a back bond)", "r²SCAN+rVV10": 1.6, "CCSD(T) on a cluster": 1.92, "HSE06-D3(BJ)": 1.75, "rev-vdW-DF2": 1.6, "RPBE": 1.96, "ωB97M-V on a cluster": 1.83}, {"member": "2 CH₂, bond to *O (a back bond)", "r²SCAN+rVV10": 1.86, "CCSD(T) on a cluster": 2.04, "HSE06-D3(BJ)": 1.89, "rev-vdW-DF2": 1.76, "RPBE": 1.96, "ωB97M-V on a cluster": 1.93}, {"member": "2 NH, bond to *O (a back bond)", "r²SCAN+rVV10": 1.93, "CCSD(T) on a cluster": 2.16, "HSE06-D3(BJ)": 2.02, "rev-vdW-DF2": 1.84, "RPBE": 2.07, "ωB97M-V on a cluster": 2.05}], "agreement": {"margin": 0.03, "all methods but CCSD(T) on a cluster and RPBE and ωB97M-V on a cluster": {"on_each_member's_sign": {"agree": 5, "disagree": 0}, "on_each_pair's_order": {"agree": 9, "disagree": 0, "too_close_to_tell": 1}}, "all methods": {"on_each_member's_sign": {"agree": 5, "disagree": 0}, "on_each_pair's_order": {"agree": 6, "disagree": 2, "too_close_to_tell": 2}}, "HSE06-D3(BJ) against r²SCAN+rVV10": {"on_each_member's_sign": {"agree": 5, "disagree": 0}, "on_each_pair's_order": {"agree": 9, "disagree": 0, "too_close_to_tell": 1}, "mean_difference": 0.082, "mean_absolute_difference_as_percent_of_the_mean_size": 4.6, "mean_absolute_difference_in_changes_between_members_as_percent_of_their_mean_size": 34.6}, "rev-vdW-DF2 against r²SCAN+rVV10": {"on_each_member's_sign": {"agree": 5, "disagree": 0}, "on_each_pair's_order": {"agree": 9, "disagree": 0, "too_close_to_tell": 1}, "mean_difference": -0.072, "mean_absolute_difference_as_percent_of_the_mean_size": 4.1, "mean_absolute_difference_in_changes_between_members_as_percent_of_their_mean_size": 25.9}, "CCSD(T) on a cluster against r²SCAN+rVV10": {"on_each_member's_sign": {"agree": 5, "disagree": 0}, "on_each_pair's_order": {"agree": 9, "disagree": 0, "too_close_to_tell": 1}, "mean_difference": 0.23, "mean_absolute_difference_as_percent_of_the_mean_size": 13.0, "mean_absolute_difference_in_changes_between_members_as_percent_of_their_mean_size": 39.5}, "RPBE against r²SCAN+rVV10": {"on_each_member's_sign": {"agree": 5, "disagree": 0}, "on_each_pair's_order": {"agree": 6, "disagree": 2, "too_close_to_tell": 2}, "mean_difference": 0.178, "mean_absolute_difference_as_percent_of_the_mean_size": 10.0, "mean_absolute_difference_in_changes_between_members_as_percent_of_their_mean_size": 67.9}, "ωB97M-V on a cluster against r²SCAN+rVV10": {"on_each_member's_sign": {"agree": 5, "disagree": 0}, "on_each_pair's_order": {"agree": 9, "disagree": 1}, "mean_difference": 0.122, "mean_absolute_difference_as_percent_of_the_mean_size": 6.9, "mean_absolute_difference_in_changes_between_members_as_percent_of_their_mean_size": 45.7}}}, {"quantity": "the largest rise on the whole way from the reactants to the products, any desorption included, in eV", "methods_and_checks": ["Plane-wave PAW DFT on slabs in VASP 6.6.1, with no zero-point terms. A learned potential proposed the structures, r²SCAN+rVV10 converged them, and any other method is a single point on those. Where 17 saddles from the same search were set against experiments, mostly for small molecules on silicon and metals, r²SCAN+rVV10's energy from the gas was off by 0.38 eV on average (70% of their mean size), and too low in 16. Against seven measured activation energies of eliminations from silanes, halodisilanes and germanes in the gas, r²SCAN+rVV10 with zero-point terms was off by 0.18 eV on average (8%), and missed our mark on the changes between like reactions (0.28 eV off, or about 100% of their mean size). On those molecules ωB97M-V (7%) and CCSD(T) (5%) met our marks. The highest step of one atom's removal didn't predict the measured activation energies of eight whole etches of Si and SiO₂, and missed our mark. Three of those, all by halogens or their atoms, had a stage for which no path to a stable product was found, and the other five were off by 0.8 eV on average (about 80%). These checks, and any counts of repeated searches, are from calculations in our DFT code, another code. The quickest 26 of 28 steps that were searched afresh in both codes had the same sort of outcome, though in one a search found only a part of the path. Their r²SCAN+rVV10 barriers and other energies differed by a mean 0.018 eV (under 2%), and by at most 0.05 eV but for two reaction energies (0.13 and 0.28 eV), whose searches probably found different products. The other 2 weren't compared. RPBE has no dispersion term, so can put a state that dispersion binds, as it does a large adsorbed molecule, far too high. The methods' agreement is therefore also counted without it. A value “on a cluster” is a hybrid's on the slab, corrected to the named method on a cluster that is cut from it, and so isn't independent of that hybrid's."], "members": [{"member": "1 CH₂, bond to *O (a back bond)", "note": "Its own record lists a doubt.", "r²SCAN+rVV10": 1.71, "CCSD(T) on a cluster": 1.9, "HSE06-D3(BJ)": 1.76, "rev-vdW-DF2": 1.63, "RPBE": 1.87, "ωB97M-V on a cluster": 1.78}, {"member": "1 NH, bond to *O (a back bond)", "note": "Its own record lists a doubt.", "r²SCAN+rVV10": 1.76, "CCSD(T) on a cluster": 1.99, "HSE06-D3(BJ)": 1.85, "rev-vdW-DF2": 1.67, "RPBE": 1.89, "ωB97M-V on a cluster": 1.88}, {"member": "1 S, bond to *S (a back bond)", "r²SCAN+rVV10": 1.6, "CCSD(T) on a cluster": 1.92, "HSE06-D3(BJ)": 1.75, "rev-vdW-DF2": 1.6, "RPBE": 1.96, "ωB97M-V on a cluster": 1.83}, {"member": "2 CH₂, bond to *O (a back bond)", "r²SCAN+rVV10": 1.86, "CCSD(T) on a cluster": 2.04, "HSE06-D3(BJ)": 1.89, "rev-vdW-DF2": 1.76, "RPBE": 1.96, "ωB97M-V on a cluster": 1.93}, {"member": "2 NH, bond to *O (a back bond)", "r²SCAN+rVV10": 1.93, "CCSD(T) on a cluster": 2.16, "HSE06-D3(BJ)": 2.02, "rev-vdW-DF2": 1.84, "RPBE": 2.07, "ωB97M-V on a cluster": 2.05}], "agreement": {"margin": 0.03, "all methods but CCSD(T) on a cluster and RPBE and ωB97M-V on a cluster": {"on_each_member's_sign": {"agree": 5, "disagree": 0}, "on_each_pair's_order": {"agree": 9, "disagree": 0, "too_close_to_tell": 1}}, "all methods": {"on_each_member's_sign": {"agree": 5, "disagree": 0}, "on_each_pair's_order": {"agree": 6, "disagree": 2, "too_close_to_tell": 2}}, "HSE06-D3(BJ) against r²SCAN+rVV10": {"on_each_member's_sign": {"agree": 5, "disagree": 0}, "on_each_pair's_order": {"agree": 9, "disagree": 0, "too_close_to_tell": 1}, "mean_difference": 0.082, "mean_absolute_difference_as_percent_of_the_mean_size": 4.6, "mean_absolute_difference_in_changes_between_members_as_percent_of_their_mean_size": 34.6}, "rev-vdW-DF2 against r²SCAN+rVV10": {"on_each_member's_sign": {"agree": 5, "disagree": 0}, "on_each_pair's_order": {"agree": 9, "disagree": 0, "too_close_to_tell": 1}, "mean_difference": -0.072, "mean_absolute_difference_as_percent_of_the_mean_size": 4.1, "mean_absolute_difference_in_changes_between_members_as_percent_of_their_mean_size": 25.9}, "CCSD(T) on a cluster against r²SCAN+rVV10": {"on_each_member's_sign": {"agree": 5, "disagree": 0}, "on_each_pair's_order": {"agree": 9, "disagree": 0, "too_close_to_tell": 1}, "mean_difference": 0.23, "mean_absolute_difference_as_percent_of_the_mean_size": 13.0, "mean_absolute_difference_in_changes_between_members_as_percent_of_their_mean_size": 39.5}, "RPBE against r²SCAN+rVV10": {"on_each_member's_sign": {"agree": 5, "disagree": 0}, "on_each_pair's_order": {"agree": 6, "disagree": 2, "too_close_to_tell": 2}, "mean_difference": 0.178, "mean_absolute_difference_as_percent_of_the_mean_size": 10.0, "mean_absolute_difference_in_changes_between_members_as_percent_of_their_mean_size": 67.9}, "ωB97M-V on a cluster against r²SCAN+rVV10": {"on_each_member's_sign": {"agree": 5, "disagree": 0}, "on_each_pair's_order": {"agree": 9, "disagree": 1}, "mean_difference": 0.122, "mean_absolute_difference_as_percent_of_the_mean_size": 6.9, "mean_absolute_difference_in_changes_between_members_as_percent_of_their_mean_size": 45.7}}}, {"quantity": "the saddle's energy from the gas, in eV", "methods_and_checks": ["Plane-wave PAW DFT on slabs in VASP 6.6.1, with no zero-point terms. A learned potential proposed the structures, r²SCAN+rVV10 converged them, and any other method is a single point on those. Where 17 saddles from the same search were set against experiments, mostly for small molecules on silicon and metals, r²SCAN+rVV10's energy from the gas was off by 0.38 eV on average (70% of their mean size), and too low in 16. Against seven measured activation energies of eliminations from silanes, halodisilanes and germanes in the gas, r²SCAN+rVV10 with zero-point terms was off by 0.18 eV on average (8%), and missed our mark on the changes between like reactions (0.28 eV off, or about 100% of their mean size). On those molecules ωB97M-V (7%) and CCSD(T) (5%) met our marks. The highest step of one atom's removal didn't predict the measured activation energies of eight whole etches of Si and SiO₂, and missed our mark. Three of those, all by halogens or their atoms, had a stage for which no path to a stable product was found, and the other five were off by 0.8 eV on average (about 80%). These checks, and any counts of repeated searches, are from calculations in our DFT code, another code. The quickest 26 of 28 steps that were searched afresh in both codes had the same sort of outcome, though in one a search found only a part of the path. Their r²SCAN+rVV10 barriers and other energies differed by a mean 0.018 eV (under 2%), and by at most 0.05 eV but for two reaction energies (0.13 and 0.28 eV), whose searches probably found different products. The other 2 weren't compared. RPBE has no dispersion term, so can put a state that dispersion binds, as it does a large adsorbed molecule, far too high. The methods' agreement is therefore also counted without it. A value “on a cluster” is a hybrid's on the slab, corrected to the named method on a cluster that is cut from it, and so isn't independent of that hybrid's."], "members": [{"member": "1 CH₂, bond to *O (a back bond)", "note": "Its own record lists a doubt.", "r²SCAN+rVV10": 1.04, "CCSD(T) on a cluster": 1.29, "HSE06-D3(BJ)": 1.14, "rev-vdW-DF2": 1.01, "RPBE": 1.53, "ωB97M-V on a cluster": 1.16}, {"member": "1 NH, bond to *O (a back bond)", "note": "Its own record lists a doubt.", "r²SCAN+rVV10": 1.07, "CCSD(T) on a cluster": 1.35, "HSE06-D3(BJ)": 1.2, "rev-vdW-DF2": 1.03, "RPBE": 1.55, "ωB97M-V on a cluster": 1.23}, {"member": "1 S, bond to *S (a back bond)", "r²SCAN+rVV10": 0.97, "CCSD(T) on a cluster": 1.34, "HSE06-D3(BJ)": 1.15, "rev-vdW-DF2": 1.02, "RPBE": 1.67, "ωB97M-V on a cluster": 1.23}, {"member": "2 CH₂, bond to *O (a back bond)", "r²SCAN+rVV10": 1.15, "CCSD(T) on a cluster": 1.4, "HSE06-D3(BJ)": 1.24, "rev-vdW-DF2": 1.11, "RPBE": 1.62, "ωB97M-V on a cluster": 1.28}, {"member": "2 NH, bond to *O (a back bond)", "r²SCAN+rVV10": 1.22, "CCSD(T) on a cluster": 1.51, "HSE06-D3(BJ)": 1.35, "rev-vdW-DF2": 1.18, "RPBE": 1.72, "ωB97M-V on a cluster": 1.39}], "agreement": {"margin": 0.03, "all methods but CCSD(T) on a cluster and RPBE and ωB97M-V on a cluster": {"on_each_member's_sign": {"agree": 5, "disagree": 0}, "on_each_pair's_order": {"agree": 7, "disagree": 0, "too_close_to_tell": 3}}, "all methods": {"on_each_member's_sign": {"agree": 5, "disagree": 0}, "on_each_pair's_order": {"agree": 6, "disagree": 3, "too_close_to_tell": 1}}, "HSE06-D3(BJ) against r²SCAN+rVV10": {"on_each_member's_sign": {"agree": 5, "disagree": 0}, "on_each_pair's_order": {"agree": 8, "disagree": 0, "too_close_to_tell": 2}, "mean_difference": 0.126, "mean_absolute_difference_as_percent_of_the_mean_size": 11.6, "mean_absolute_difference_in_changes_between_members_as_percent_of_their_mean_size": 34.4}, "rev-vdW-DF2 against r²SCAN+rVV10": {"on_each_member's_sign": {"agree": 5, "disagree": 0}, "on_each_pair's_order": {"agree": 7, "disagree": 0, "too_close_to_tell": 3}, "mean_difference": -0.02, "mean_absolute_difference_as_percent_of_the_mean_size": 3.7, "mean_absolute_difference_in_changes_between_members_as_percent_of_their_mean_size": 31.1}, "CCSD(T) on a cluster against r²SCAN+rVV10": {"on_each_member's_sign": {"agree": 5, "disagree": 0}, "on_each_pair's_order": {"agree": 7, "disagree": 1, "too_close_to_tell": 2}, "mean_difference": 0.288, "mean_absolute_difference_as_percent_of_the_mean_size": 26.4, "mean_absolute_difference_in_changes_between_members_as_percent_of_their_mean_size": 45.9}, "RPBE against r²SCAN+rVV10": {"on_each_member's_sign": {"agree": 5, "disagree": 0}, "on_each_pair's_order": {"agree": 6, "disagree": 3, "too_close_to_tell": 1}, "mean_difference": 0.528, "mean_absolute_difference_as_percent_of_the_mean_size": 48.4, "mean_absolute_difference_in_changes_between_members_as_percent_of_their_mean_size": 78.7}, "ωB97M-V on a cluster against r²SCAN+rVV10": {"on_each_member's_sign": {"agree": 5, "disagree": 0}, "on_each_pair's_order": {"agree": 7, "disagree": 1, "too_close_to_tell": 2}, "mean_difference": 0.168, "mean_absolute_difference_as_percent_of_the_mean_size": 15.4, "mean_absolute_difference_in_changes_between_members_as_percent_of_their_mean_size": 52.5}}}, {"quantity": "the adsorption energy, in eV", "methods_and_checks": ["Plane-wave PAW DFT on slabs in VASP 6.6.1, with no zero-point terms. A learned potential proposed the structures, r²SCAN+rVV10 converged them, and any other method is a single point on those. Where 17 saddles from the same search were set against experiments, mostly for small molecules on silicon and metals, r²SCAN+rVV10's energy from the gas was off by 0.38 eV on average (70% of their mean size), and too low in 16. Against seven measured activation energies of eliminations from silanes, halodisilanes and germanes in the gas, r²SCAN+rVV10 with zero-point terms was off by 0.18 eV on average (8%), and missed our mark on the changes between like reactions (0.28 eV off, or about 100% of their mean size). On those molecules ωB97M-V (7%) and CCSD(T) (5%) met our marks. The highest step of one atom's removal didn't predict the measured activation energies of eight whole etches of Si and SiO₂, and missed our mark. Three of those, all by halogens or their atoms, had a stage for which no path to a stable product was found, and the other five were off by 0.8 eV on average (about 80%). These checks, and any counts of repeated searches, are from calculations in our DFT code, another code. The quickest 26 of 28 steps that were searched afresh in both codes had the same sort of outcome, though in one a search found only a part of the path. Their r²SCAN+rVV10 barriers and other energies differed by a mean 0.018 eV (under 2%), and by at most 0.05 eV but for two reaction energies (0.13 and 0.28 eV), whose searches probably found different products. The other 2 weren't compared. RPBE has no dispersion term, so can put a state that dispersion binds, as it does a large adsorbed molecule, far too high. The methods' agreement is therefore also counted without it. A value “on a cluster” is a hybrid's on the slab, corrected to the named method on a cluster that is cut from it, and so isn't independent of that hybrid's."], "members": [{"member": "1 CH₂, bond to *O (a back bond)", "note": "Its own record lists a doubt.", "r²SCAN+rVV10": -0.67, "CCSD(T) on a cluster": -0.61, "HSE06-D3(BJ)": -0.62, "rev-vdW-DF2": -0.61, "RPBE": -0.34, "ωB97M-V on a cluster": -0.62}, {"member": "1 NH, bond to *O (a back bond)", "note": "Its own record lists a doubt.", "r²SCAN+rVV10": -0.7, "CCSD(T) on a cluster": -0.64, "HSE06-D3(BJ)": -0.65, "rev-vdW-DF2": -0.64, "RPBE": -0.34, "ωB97M-V on a cluster": -0.65}, {"member": "1 S, bond to *S (a back bond)", "r²SCAN+rVV10": -0.63, "CCSD(T) on a cluster": -0.58, "HSE06-D3(BJ)": -0.59, "rev-vdW-DF2": -0.58, "RPBE": -0.3, "ωB97M-V on a cluster": -0.59}, {"member": "2 CH₂, bond to *O (a back bond)", "r²SCAN+rVV10": -0.71, "CCSD(T) on a cluster": -0.65, "HSE06-D3(BJ)": -0.65, "rev-vdW-DF2": -0.66, "RPBE": -0.35, "ωB97M-V on a cluster": -0.65}, {"member": "2 NH, bond to *O (a back bond)", "r²SCAN+rVV10": -0.72, "CCSD(T) on a cluster": -0.65, "HSE06-D3(BJ)": -0.67, "rev-vdW-DF2": -0.66, "RPBE": -0.35, "ωB97M-V on a cluster": -0.66}], "agreement": {"margin": 0.03, "all methods but CCSD(T) on a cluster and RPBE and ωB97M-V on a cluster": {"on_each_member's_sign": {"agree": 5, "disagree": 0}, "on_each_pair's_order": {"agree": 4, "disagree": 0, "too_close_to_tell": 6}}, "all methods": {"on_each_member's_sign": {"agree": 5, "disagree": 0}, "on_each_pair's_order": {"agree": 3, "disagree": 0, "too_close_to_tell": 7}}, "HSE06-D3(BJ) against r²SCAN+rVV10": {"on_each_member's_sign": {"agree": 5, "disagree": 0}, "on_each_pair's_order": {"agree": 4, "disagree": 0, "too_close_to_tell": 6}, "mean_difference": 0.05, "mean_absolute_difference_as_percent_of_the_mean_size": 7.3, "mean_absolute_difference_in_changes_between_members_as_percent_of_their_mean_size": 18.2}, "rev-vdW-DF2 against r²SCAN+rVV10": {"on_each_member's_sign": {"agree": 5, "disagree": 0}, "on_each_pair's_order": {"agree": 5, "disagree": 0, "too_close_to_tell": 5}, "mean_difference": 0.056, "mean_absolute_difference_as_percent_of_the_mean_size": 8.2, "mean_absolute_difference_in_changes_between_members_as_percent_of_their_mean_size": 13.6}, "CCSD(T) on a cluster against r²SCAN+rVV10": {"on_each_member's_sign": {"agree": 5, "disagree": 0}, "on_each_pair's_order": {"agree": 5, "disagree": 0, "too_close_to_tell": 5}, "mean_difference": 0.06, "mean_absolute_difference_as_percent_of_the_mean_size": 8.7, "mean_absolute_difference_in_changes_between_members_as_percent_of_their_mean_size": 18.2}, "RPBE against r²SCAN+rVV10": {"on_each_member's_sign": {"agree": 5, "disagree": 0}, "on_each_pair's_order": {"agree": 4, "disagree": 0, "too_close_to_tell": 6}, "mean_difference": 0.35, "mean_absolute_difference_as_percent_of_the_mean_size": 51.0, "mean_absolute_difference_in_changes_between_members_as_percent_of_their_mean_size": 50.0}, "ωB97M-V on a cluster against r²SCAN+rVV10": {"on_each_member's_sign": {"agree": 5, "disagree": 0}, "on_each_pair's_order": {"agree": 4, "disagree": 0, "too_close_to_tell": 6}, "mean_difference": 0.052, "mean_absolute_difference_as_percent_of_the_mean_size": 7.6, "mean_absolute_difference_in_changes_between_members_as_percent_of_their_mean_size": 22.7}}}, {"quantity": "the reaction energy, in eV", "methods_and_checks": ["Plane-wave PAW DFT on slabs in VASP 6.6.1, with no zero-point terms. A learned potential proposed the structures, r²SCAN+rVV10 converged them, and any other method is a single point on those. Where 17 saddles from the same search were set against experiments, mostly for small molecules on silicon and metals, r²SCAN+rVV10's energy from the gas was off by 0.38 eV on average (70% of their mean size), and too low in 16. Against seven measured activation energies of eliminations from silanes, halodisilanes and germanes in the gas, r²SCAN+rVV10 with zero-point terms was off by 0.18 eV on average (8%), and missed our mark on the changes between like reactions (0.28 eV off, or about 100% of their mean size). On those molecules ωB97M-V (7%) and CCSD(T) (5%) met our marks. The highest step of one atom's removal didn't predict the measured activation energies of eight whole etches of Si and SiO₂, and missed our mark. Three of those, all by halogens or their atoms, had a stage for which no path to a stable product was found, and the other five were off by 0.8 eV on average (about 80%). These checks, and any counts of repeated searches, are from calculations in our DFT code, another code. The quickest 26 of 28 steps that were searched afresh in both codes had the same sort of outcome, though in one a search found only a part of the path. Their r²SCAN+rVV10 barriers and other energies differed by a mean 0.018 eV (under 2%), and by at most 0.05 eV but for two reaction energies (0.13 and 0.28 eV), whose searches probably found different products. The other 2 weren't compared. RPBE has no dispersion term, so can put a state that dispersion binds, as it does a large adsorbed molecule, far too high. The methods' agreement is therefore also counted without it. A value “on a cluster” is a hybrid's on the slab, corrected to the named method on a cluster that is cut from it, and so isn't independent of that hybrid's."], "members": [{"member": "1 CH₂, bond to *O (a back bond)", "note": "Its own record lists a doubt. It's to the lowest product found. The path's own is -0.10 eV in r²SCAN+rVV10.", "r²SCAN+rVV10": -0.18, "HSE06-D3(BJ)": -0.08, "rev-vdW-DF2": -0.11, "RPBE": 0.26}, {"member": "1 NH, bond to *O (a back bond)", "note": "Its own record lists a doubt. It's to the lowest product found. The path's own is -0.08 eV in r²SCAN+rVV10.", "r²SCAN+rVV10": -0.18, "HSE06-D3(BJ)": -0.06, "rev-vdW-DF2": -0.11, "RPBE": 0.28}, {"member": "1 S, bond to *S (a back bond)", "note": "It's to the lowest product found. The path's own is +0.27 eV in r²SCAN+rVV10.", "r²SCAN+rVV10": 0.06, "HSE06-D3(BJ)": 0.21, "rev-vdW-DF2": 0.27, "RPBE": 0.94}, {"member": "2 CH₂, bond to *O (a back bond)", "note": "It's to the lowest product found. The path's own is +0.28 eV in r²SCAN+rVV10.", "r²SCAN+rVV10": 0.22, "HSE06-D3(BJ)": 0.32, "rev-vdW-DF2": 0.24, "RPBE": 0.74}, {"member": "2 NH, bond to *O (a back bond)", "note": "It's to the lowest product found. The path's own is +0.13 eV in r²SCAN+rVV10.", "r²SCAN+rVV10": -0.02, "HSE06-D3(BJ)": 0.08, "rev-vdW-DF2": 0.05, "RPBE": 0.44}], "agreement": {"margin": 0.03, "all methods but RPBE": {"on_each_member's_sign": {"agree": 4, "disagree": 0, "too_close_to_tell": 1}, "on_each_pair's_order": {"agree": 8, "disagree": 0, "too_close_to_tell": 2}}, "all methods": {"on_each_member's_sign": {"agree": 2, "disagree": 2, "too_close_to_tell": 1}, "on_each_pair's_order": {"agree": 8, "disagree": 1, "too_close_to_tell": 1}}, "HSE06-D3(BJ) against r²SCAN+rVV10": {"on_each_member's_sign": {"agree": 4, "disagree": 0, "too_close_to_tell": 1}, "on_each_pair's_order": {"agree": 9, "disagree": 0, "too_close_to_tell": 1}, "mean_difference": 0.114, "mean_absolute_difference_as_percent_of_the_mean_size": 86.4, "mean_absolute_difference_in_changes_between_members_as_percent_of_their_mean_size": 11.5}, "rev-vdW-DF2 against r²SCAN+rVV10": {"on_each_member's_sign": {"agree": 4, "disagree": 0, "too_close_to_tell": 1}, "on_each_pair's_order": {"agree": 8, "disagree": 0, "too_close_to_tell": 2}, "mean_difference": 0.088, "mean_absolute_difference_as_percent_of_the_mean_size": 66.7, "mean_absolute_difference_in_changes_between_members_as_percent_of_their_mean_size": 36.5}, "RPBE against r²SCAN+rVV10": {"on_each_member's_sign": {"agree": 2, "disagree": 2, "too_close_to_tell": 1}, "on_each_pair's_order": {"agree": 8, "disagree": 1, "too_close_to_tell": 1}, "mean_difference": 0.552, "mean_absolute_difference_as_percent_of_the_mean_size": 418.2, "mean_absolute_difference_in_changes_between_members_as_percent_of_their_mean_size": 90.4}}}]}